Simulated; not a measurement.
{"formula": "Er2S3", "space_group": "P2_1/m", "property": "a lanthanide's 4f levels, the gap with them, and whether a valence holds", "method": {"name": "r²SCAN+U on the 4f shell, starting from the crystal as relaxed in r²SCAN", "program": "our DFT code", "settings": {"U": 5, "valence": 3}, "run_in": "r²SCAN+U, with Er³⁺ and U = 5 eV", "in_general": "The crystal is recalculated, unmoved, with U on the 4f electrons, their spins usually parallel, without spin–orbit coupling or multiplets. Gaps are mostly too narrow: at U = 5 eV, EuO gets 0.3 eV in its measured cell, against 0.9 measured (Steeneken, arXiv:1203.6771), and less if relaxed without U. Trivalent ions' 4f levels lie too low against anions' states (empty ones by 1.5–2.5 eV in four oxides), widening Ce³⁺'s gaps. Our DFT code or VASP gives the states and their weights on the 4f shell, and our own scripts steer the shell to its valence and read the levels from those weights.", "caveats": ["This method tends to put a trivalent ion's 4f levels too low against an anion's states. At U = 5 eV, measured gaps put that error at 1.5 to 2.5 eV for the empty levels of four oxides. Filled levels seem at least as far off, and the error may be different beside other anions.", "The U of 5 eV was chosen here among published values, partly by the measured gaps of the lanthanides' sesquioxides, which may have included this crystal.", "Our PAW files hold the 4f electrons of Er in the core, as those of a trivalent ion, so its 4f moments and levels are left out unless a method treats that shell by name."]}, "notes": ["Which orbitals are filled was chosen by a search in PBEsol+U, which doesn't prove that no filling is lower."], "values": {"band_gap_with_the_4f_electrons_by_r²SCAN+U_in_eV": 1.69, "position_of_the_highest_filled_4f_level_by_r²SCAN+U_in_eV": -5.6, "position_of_the_lowest_empty_4f_level_by_r²SCAN+U_in_eV": 2.8, "whether_the_4f_shell_keeps_its_valence_in_r²SCAN+U": true}, "structure": {"cell": {"a": 10.077, "b": 3.975, "c": 17.489, "beta": 98.64}, "sites": [["Er", "2e", 0.0131, 0.25, 0.1006], ["Er", "2e", 0.3112, 0.25, 0.4797], ["Er", "2e", 0.3124, 0.25, 0.7793], ["Er", "2e", 0.3758, 0.25, 0.0701], ["Er", "2e", 0.6699, 0.25, 0.7183], ["Er", "2e", 0.9515, 0.25, 0.3852], ["S", "2e", 0.1328, 0.25, 0.969], ["S", "2e", 0.1815, 0.25, 0.3187], ["S", "2e", 0.2309, 0.25, 0.6273], ["S", "2e", 0.4477, 0.25, 0.9247], ["S", "2e", 0.4928, 0.25, 0.2322], ["S", "2e", 0.5485, 0.25, 0.5759], ["S", "2e", 0.7898, 0.25, 0.8681], ["S", "2e", 0.8624, 0.25, 0.2174], ["S", "2e", 0.8844, 0.25, 0.5323]], "relaxed_in": "r²SCAN", "starting_structure": "a measured one from the Crystallography Open Database"}, "notes_on_the_results": {"notes": ["4f levels: our DFT code calculated the crystal again in r²SCAN+U, with U − J = 5 eV on Er's 4f electrons, which are in the valence, without spin–orbit coupling and without moving an atom. It started Er as Er³⁺, 4f¹¹, with all 4f spins parallel.", "The shell keeps that count. Its empty orbitals take 0.02 electrons more, by mixing with the neighbours' states.", "The highest filled 4f level is centred 5.6 eV below the top of the filled states that are less than half 4f, and the lowest empty one 2.8 eV above that top. This method tends to put a trivalent ion's 4f levels too low against an anion's states. At U = 5 eV, measured gaps put that error at 1.5 to 2.5 eV for the empty levels of four oxides. Filled levels seem at least as far off, and the error may be different beside other anions.", "Band gap with the 4f electrons: 1.69 eV, from states that are 0% 4f to states that are 0% 4f.", "The spin moment on Er is 3.00 μB, and the net spin moment 6.00 μB per formula unit. By Hund's rules the free ion has an orbital moment too, which is left out here, and which adds to the spin, for J = 15/2 and gJ = 9.00 μB."]}, "run_times": {"this_calculation": ["Our DFT code, r²SCAN+U ground state and band edges, after a search of 4f occupations in PBEsol+U (30 atoms, 15 k-points, spin-polarised): 30 min on 32 vCPUs (AMD EPYC)."]}}